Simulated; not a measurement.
{"material": "amorphous SiO₂/largely crystalline HfO₂ with an oxide layer of 75% Rb and 25% Ti", "family": "dipole layers between amorphous silica and largely crystalline hafnia", "design": {"dopant": "Ti", "codopant": "Rb", "share": 75}, "added_cations_1e14_per_cm2": {"Rb": 5.44, "Ti": 1.81}, "method": "Learned potentials made this structure. NEP89 quenched the two films, and PET-MAD relaxed them, and then, with every mass set to 25 u, melted the middle of the stack at 5000 K, held it at 3200 K for 4.5 ps, cooled it to 1400 K in 9 ps and then to 100 K, and relaxed it. r²SCAN at 500 eV (PAW, Γ point, dipole correction) then relaxed it for up to 12 steps, towards 0.12 eV/Å. Atoms tagged 0 stayed where the potentials put them, and those tagged 2 moved as one body. The undoped stacks' and crystalline oxides' values were calculated beforehand in the DFT code, with the same PAW files. A threshold shift is the vacuum step of a blank, which is the same stack with a layer of HfO₂, less this stack's.", "check_against_measurements": "This method missed its check: for six elements, differences between mean shifts were 0.32 V off, where 0.25 was allowed and predicting no change gives 0.44. That supports a large change's direction, and not its size. The other quantities are unchecked. No measured shift was compared for Rb. Measured with Ti alone, in other stacks: about +0.25 V for 1 nm of its oxide (Maeng et al., Applied Physics Letters 96, 082905, 2010).", "limits": "There is no silicon channel, gate metal or fixed charge, and the layer was put at the interface by hand. The potentials have no explicit long-range electrostatics. PET-MAD's energies favour large dipoles more than r²SCAN's do, so it probably exaggerates differences between layers. The slab's free faces can set its gap. The melt's height is fixed by an assumed volume for each oxide, which the added thickness mostly repeats.", "note": "This is one small glass. Its step scatters from glass to glass by 0.6 to 1.2 V, depending on the layer, so only the mean of many is a prediction. A state's shares are as the DFT code divides it among the atoms, and another division would give other shares.", "zero_of_the_shifts": "The blank only adds HfO₂ to HfO₂, which should shift nothing, yet its vacuum step lies 0.26 ± 0.05 V from that of the stack with no layer, for an unknown cause. So the zero of these shifts is unsure by about that much, and those from the blank were mostly more negative than the measured ones.", "threshold_shift_of_all_cells_V": {"mean": -1.564, "standard_error": 0.106, "cells": 126, "mean_from_the_stack_with_no_layer": -1.302}, "r2SCAN": {"vacuum_step_hafnia_less_silica_eV": -0.958, "slab_gap_eV": 3.071, "highest_filled_state_shares": {"O": 0.93, "Si": 0.05, "Hf": 0.0, "Ti": 0.0, "Rb": 0.01}, "lowest_empty_state_shares": {"O": 0.22, "Si": 0.02, "Hf": 0.02, "Ti": 0.74, "Rb": 0.0}, "threshold_shift_V": -0.393, "largest_force_left_eV_per_angstrom": 0.047, "dopants": {"Rb": {"effective_coordination_number": 5.65, "oxygen_bond_angstrom": 2.957, "share_of_its_oxygens_on_Si": 0.44, "share_of_its_oxygens_on_Hf": 0.67}, "Ti": {"effective_coordination_number": 3.95, "oxygen_bond_angstrom": 1.837, "share_of_its_oxygens_on_Si": 0.38, "share_of_its_oxygens_on_Hf": 0.62}}, "Si_O_Si_bridges": 44, "oxygens_on_one_Si": 8, "O_O_bonds": 0}, "structure_from_the_learned_potentials": {"cell_angstrom": [10.5, 10.5, 29.0], "elements": "O O O O Si O O Si O Si O Si O O O O O Si Si O O Si Si Si O Si O O O Si O O O Si Si O O O Si O Si O O Si O Si O O Si O O O O O Si O O O O O O Si O Si Si O O O Si O O Si O O Hf O O O O O Hf O Hf Hf O O O Hf Hf O Hf Hf O O Hf Hf O O O O O O O O O Hf O O Hf Hf O O O O O O O Hf O O O Hf Hf Hf O Hf Hf O O O Hf O O O Hf O O O Hf O Hf O Hf O O Ti O Rb O Rb O Ti Rb O O Rb Rb O Rb", "tags": "111010101100111010101010011111110101000001110000000000011001110011110001112212122212112122222111111122121221212212112121112111222212211221112122111111111111111", "positions_angstrom": [[3.093, 5.349, 11.549], [7.695, 7.788, 9.928], [0.378, 4.365, 10.383], [5.884, 2.443, 5.451], [1.599, 1.167, 11.464], [0.564, 1.267, 5.366], [9.732, 2.865, 12.14], [8.22, 1.629, 8.251], [7.397, 3.503, 11.465], [4.026, 5.444, 10.266], [4.979, 0.571, 7.217], [3.121, 4.092, 7.634], [6.995, 6.788, 12.43], [0.399, 9.082, 9.9], [1.287, 7.898, 12.506], [8.508, 2.124, 5.212], [9.457, 6.336, 11.304], [9.2, 8.319, 5.829], [1.41, 8.189, 8.965], [8.0, 7.351, 5.223], [5.431, 0.701, 9.894], [5.835, 0.018, 8.47], [5.895, 6.082, 13.512], [1.862, 1.843, 8.729], [3.276, 1.653, 5.583], [4.313, 7.955, 8.93], [8.524, 1.896, 9.814], [3.233, 5.01, 8.942], [0.888, 4.931, 12.978], [10.254, 5.788, 9.953], [5.333, 4.511, 10.387], [9.087, 5.901, 8.848], [7.012, 6.582, 7.5], [5.843, 3.709, 11.673], [3.934, 6.487, 6.121], [2.919, 8.659, 9.367], [9.583, 1.3, 7.448], [5.411, 6.386, 5.427], [4.66, 1.943, 6.401], [0.157, 7.94, 5.179], [6.974, 6.236, 5.898], [0.658, 0.165, 12.318], [3.28, 2.144, 9.526], [0.558, 3.776, 11.913], [1.915, 0.639, 7.637], [9.534, 1.0, 5.845], [1.792, 3.168, 7.766], [2.84, 7.321, 5.262], [8.152, 7.243, 8.46], [7.395, 0.229, 8.063], [2.162, 9.77, 5.376], [4.149, 7.168, 7.563], [7.429, 4.682, 5.58], [3.195, 5.057, 6.346], [1.643, 8.293, 5.759], [7.838, 1.044, 12.37], [4.66, 6.94, 10.122], [9.048, 9.944, 5.578], [7.467, 2.858, 7.493], [5.643, 4.508, 13.072], [4.915, 2.366, 11.776], [8.378, 2.188, 11.451], [4.41, 3.12, 7.49], [1.981, 0.748, 5.992], [4.209, 1.455, 10.639], [0.935, 1.391, 9.971], [5.537, 8.967, 8.699], [3.124, 0.52, 11.439], [7.337, 3.072, 5.885], [9.196, 7.953, 7.432], [1.437, 8.235, 7.356], [8.18, 7.34, 11.45], [4.566, 2.744, 20.028], [0.853, 7.912, 20.116], [2.213, 0.538, 23.393], [0.46, 6.936, 23.817], [3.748, 5.538, 19.952], [2.216, 9.784, 21.808], [6.018, 9.97, 15.658], [5.714, 9.792, 21.805], [9.212, 0.539, 23.391], [5.713, 7.265, 22.006], [7.038, 9.275, 17.231], [5.713, 0.542, 23.389], [0.599, 4.14, 20.056], [8.879, 8.632, 12.16], [5.713, 2.015, 21.999], [5.531, 4.459, 19.604], [7.464, 8.378, 22.289], [7.464, 4.496, 23.762], [5.713, 5.791, 23.394], [0.464, 3.124, 22.291], [3.964, 4.495, 23.765], [0.519, 0.103, 19.142], [6.656, 5.93, 17.035], [9.055, 0.597, 18.981], [3.446, 0.499, 19.769], [5.371, 7.7, 17.093], [3.875, 8.367, 20.259], [6.198, 6.399, 19.146], [0.463, 4.494, 23.762], [9.214, 7.26, 21.996], [3.369, 1.191, 16.296], [7.466, 6.938, 23.816], [2.906, 8.951, 15.338], [7.464, 3.128, 22.288], [2.213, 7.257, 22.003], [8.161, 4.755, 17.543], [3.962, 8.376, 22.293], [9.119, 4.22, 19.248], [7.463, 9.746, 23.764], [0.462, 9.744, 23.759], [7.378, 3.706, 20.141], [2.213, 2.007, 22.001], [2.036, 6.162, 15.074], [2.42, 6.372, 18.11], [3.961, 6.937, 23.821], [2.052, 7.574, 16.468], [9.214, 2.01, 22.001], [3.005, 8.866, 17.913], [4.456, 6.801, 13.466], [4.32, 7.181, 18.789], [3.962, 3.128, 22.29], [2.424, 6.376, 13.123], [9.572, 2.466, 18.539], [2.123, 9.598, 19.646], [2.213, 5.788, 23.394], [5.712, 4.543, 21.807], [3.962, 1.687, 23.817], [3.964, 9.746, 23.766], [4.162, 10.008, 16.522], [7.462, 1.689, 23.814], [9.211, 9.788, 21.806], [8.503, 8.952, 19.069], [5.398, 0.804, 20.034], [9.214, 4.537, 21.805], [0.463, 1.685, 23.82], [8.424, 0.212, 17.112], [1.616, 5.887, 19.976], [5.576, 10.205, 18.304], [9.213, 5.79, 23.388], [7.382, 0.947, 19.988], [0.464, 8.374, 22.288], [2.215, 4.536, 21.81], [6.587, 5.95, 14.966], [0.148, 9.01, 11.71], [5.286, 4.535, 17.571], [9.505, 6.061, 14.713], [1.753, 2.648, 12.101], [0.694, 0.314, 15.379], [10.062, 6.105, 18.904], [9.574, 7.734, 18.253], [3.774, 3.682, 15.3], [1.021, 6.694, 9.48], [0.25, 8.201, 16.894], [7.387, 1.939, 15.116], [5.903, 9.697, 12.756], [8.145, 7.496, 17.002], [2.135, 2.486, 18.501]]}, "structure_after_r2SCAN": {"cell_angstrom": [10.5, 10.5, 29.0], "elements": "O O O O Si O O Si O Si O Si O O O O O Si Si O O Si Si Si O Si O O O Si O O O Si Si O O O Si O Si O O Si O Si O O Si O O O O O Si O O O O O O Si O Si Si O O O Si O O Si O O Hf O O O O O Hf O Hf Hf O O O Hf Hf O Hf Hf O O Hf Hf O O O O O O O O O Hf O O Hf Hf O O O O O O O Hf O O O Hf Hf Hf O Hf Hf O O O Hf O O O Hf O O O Hf O Hf O Hf O O Ti O Rb O Rb O Ti Rb O O Rb Rb O Rb", "tags": "111010101100111010101010011111110101000001110000000000011001110011110001112212122212112122222111111122121221212212112121112111222212211221112122111111111111111", "positions_angstrom": [[3.084, 5.304, 11.517], [7.729, 7.892, 9.872], [0.367, 4.407, 10.385], [5.884, 2.443, 5.451], [1.617, 1.227, 11.47], [0.564, 1.267, 5.366], [9.729, 2.931, 12.149], [8.22, 1.629, 8.251], [7.4, 3.526, 11.46], [4.015, 5.432, 10.24], [4.979, 0.571, 7.217], [3.121, 4.092, 7.634], [6.901, 6.892, 12.229], [0.363, 9.156, 9.835], [1.256, 7.991, 12.334], [8.508, 2.124, 5.212], [9.419, 6.387, 11.292], [9.2, 8.319, 5.829], [1.385, 8.221, 8.963], [8.0, 7.351, 5.223], [5.436, 0.725, 9.884], [5.835, 0.018, 8.47], [5.85, 6.228, 13.333], [1.862, 1.843, 8.729], [3.276, 1.653, 5.583], [4.293, 7.957, 8.931], [8.548, 1.944, 9.794], [3.202, 5.024, 8.925], [0.882, 5.007, 12.965], [10.226, 5.82, 9.961], [5.332, 4.502, 10.307], [9.059, 5.896, 8.854], [7.012, 6.582, 7.5], [5.845, 3.753, 11.623], [3.934, 6.487, 6.121], [2.9, 8.663, 9.377], [9.583, 1.3, 7.448], [5.411, 6.386, 5.427], [4.66, 1.943, 6.401], [0.157, 7.94, 5.179], [6.974, 6.236, 5.898], [0.653, 0.243, 12.309], [3.285, 2.152, 9.511], [0.558, 3.834, 11.916], [1.915, 0.639, 7.637], [9.534, 1.0, 5.845], [1.792, 3.168, 7.766], [2.84, 7.321, 5.262], [8.152, 7.243, 8.46], [7.395, 0.229, 8.063], [2.162, 9.77, 5.376], [4.149, 7.168, 7.563], [7.429, 4.682, 5.58], [3.195, 5.057, 6.346], [1.643, 8.293, 5.759], [7.894, 1.054, 12.319], [4.637, 6.934, 10.114], [9.048, 9.944, 5.578], [7.467, 2.858, 7.493], [5.642, 4.624, 12.982], [4.928, 2.407, 11.759], [8.403, 2.227, 11.429], [4.41, 3.12, 7.49], [1.981, 0.748, 5.992], [4.22, 1.484, 10.632], [0.939, 1.426, 9.978], [5.511, 8.976, 8.71], [3.129, 0.564, 11.44], [7.337, 3.072, 5.885], [9.196, 7.953, 7.432], [1.437, 8.235, 7.356], [8.169, 7.428, 11.39], [4.539, 3.298, 19.729], [0.85, 8.462, 19.778], [2.213, 1.109, 23.064], [0.46, 7.507, 23.488], [3.767, 6.094, 19.656], [2.216, 10.356, 21.479], [6.046, 10.5, 15.402], [5.714, 10.363, 21.476], [9.212, 1.11, 23.062], [5.713, 7.836, 21.677], [7.05, 9.782, 16.967], [5.713, 1.113, 23.06], [0.613, 4.677, 19.734], [8.853, 8.696, 12.141], [5.713, 2.586, 21.67], [5.529, 4.989, 19.312], [7.464, 8.95, 21.96], [7.464, 5.067, 23.433], [5.713, 6.362, 23.064], [0.465, 3.695, 21.962], [3.964, 5.066, 23.436], [0.525, 0.601, 18.76], [6.695, 6.425, 16.786], [9.061, 1.115, 18.692], [3.445, 1.041, 19.41], [5.39, 8.182, 16.771], [3.878, 8.92, 19.941], [6.211, 6.919, 18.847], [0.463, 5.065, 23.433], [9.214, 7.831, 21.667], [3.32, 1.63, 16.042], [7.466, 7.51, 23.486], [2.972, 9.369, 15.018], [7.464, 3.699, 21.959], [2.213, 7.828, 21.673], [8.244, 5.269, 17.201], [3.962, 8.948, 21.963], [9.134, 4.743, 18.934], [7.464, 10.317, 23.434], [0.462, 10.315, 23.43], [7.386, 4.245, 19.814], [2.213, 2.578, 21.672], [2.001, 6.504, 14.917], [2.432, 6.883, 17.817], [3.961, 7.508, 23.492], [2.06, 8.053, 16.162], [9.214, 2.581, 21.672], [3.0, 9.352, 17.597], [4.398, 6.914, 13.294], [4.331, 7.724, 18.489], [3.963, 3.699, 21.961], [2.378, 6.489, 12.98], [9.583, 2.98, 18.253], [2.134, 10.14, 19.314], [2.213, 6.359, 23.065], [5.713, 5.114, 21.478], [3.962, 2.258, 23.488], [3.964, 10.316, 23.437], [4.171, 10.476, 16.223], [7.462, 2.26, 23.485], [9.211, 10.359, 21.476], [8.491, 9.473, 18.796], [5.388, 1.339, 19.726], [9.214, 5.108, 21.475], [0.463, 2.256, 23.491], [8.442, 0.721, 16.833], [1.63, 6.427, 19.676], [5.555, 10.652, 18.031], [9.213, 6.361, 23.059], [7.357, 1.483, 19.642], [0.464, 8.944, 21.959], [2.215, 5.107, 21.48], [6.59, 6.245, 14.754], [0.092, 9.134, 11.644], [5.35, 5.006, 17.29], [9.533, 6.346, 14.649], [1.754, 2.71, 12.096], [0.607, 0.833, 15.241], [10.065, 6.644, 18.615], [9.613, 8.279, 17.978], [3.771, 4.089, 15.176], [0.983, 6.734, 9.484], [0.264, 8.699, 16.565], [7.423, 2.452, 14.885], [5.886, 9.796, 12.725], [8.165, 8.012, 16.739], [2.124, 3.03, 18.171]]}, "run_times": ["melt and quench of 2 cells with the learned potential PET-MAD, 64 runs (159 atoms): 2,963 to 5,869 s each on 4 vCPUs (AMD EPYC, Intel Xeon).", "r²SCAN relaxation, 126 runs (159 atoms): 98 to 1,283 s each on 16 vCPUs (AMD EPYC, Intel Xeon).", "HSE06 single point, 4 runs (159 atoms): 597 to 708 s each on 16 vCPUs (AMD EPYC)."]}